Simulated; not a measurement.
{"formula": "BaSrAsCl", "space_group": "R3m", "property": "refractive index and optical absorption", "method": {"name": "r²SCAN+rVV10 by independent particles, moved to HSE06's gap, without excitons, local fields, phonons or spin–orbit coupling", "program": "dft", "known_error": "In our tests on 54 crystals with direct gaps over 1.2 eV, it missed the refractive index measured below the gap by 3% on average, while Abbe numbers were about a quarter too high, and absorption near the edge was often only half the measured."}, "notes": ["The onsets share the error of HSE06's gap. In our tests on 150 semiconductors to which it gave 1 to 4 eV, HSE06 missed the measured gap by 0.3 eV on average, and was up to about 1 eV too narrow in ionic ones.", "Coordinates of k are in the reciprocal axes of the conventional cell.", "The remaining notes are on the crystal's structure and ground state.", "The gap in r²SCAN+rVV10 is typically 20 to 30% too narrow, by our tests."], "caution": "Some of these results are doubtful; see the notes after them.", "structure": {"cell": {"a": 4.606, "c": 21.706}, "sites": [["Ba", "3a", 0, 0, 0], ["Sr", "3a", 0, 0, 0.4857], ["As", "3a", 0, 0, 0.7477], ["Cl", "3a", 0, 0, 0.2388]], "relaxed_in": "r²SCAN+rVV10", "starting_structure": "a calculated one from the Open Quantum Materials Database"}, "values": {"refractive_index_at_long_wavelengths": 2.35, "electronic_permittivity": 5.51, "refractive_index_at_589_nm": 2.81, "refractive_index_at_589_nm_by_polarisation": {"across c": 2.85, "along c": 2.73}, "birefringence_at_long_wavelengths": 0.017, "birefringence_at_589_nm": 0.122, "abbe_number": null, "onset_of_direct_absorption_at_1_per_μm_eV": 1.96, "onset_above_band_gap_eV": 0.11, "onset_of_direct_absorption_at_10_per_μm_eV": 2.37, "direct_absorption_at_589_nm_per_μm": 4.4, "efficiency_of_an_ideal_solar_cell_0.5_μm_thick_by_direct_absorption_percent": 21.8}, "ground_state": {"method": "r²SCAN+rVV10", "program": "dft", "energy_above_hull_meV_per_atom": 20, "magnetic_order": "none"}, "notes_on_the_results": {"notes": ["Every transition is moved up by 0.46 eV, which makes the least direct gap 1.95 eV, as in HSE06. The band gap in HSE06 is 1.85 eV, and without phonons nothing is absorbed between the two.", "The transition across r²SCAN+rVV10's least direct gap, at the zone-boundary point k = (0, 0.5, 1), is weak: its Kane energy 2|p|²/m is 0.59 eV, as a mean over polarisations (0.88 across c and 0.00 along c). No transition at that point up to 3.0 eV higher has a mean Kane energy of 1 eV.", "Some polarisation reaches 1 per μm at 1.95 eV, and at 2.17 eV all of them do, a spread of 0.22 eV. By axis, it is first reached at 1.95 eV across c and 2.17 eV along c.", "Up to 9 eV, the mean ε₂, smoothed by 0.1 eV, has peaks of 4.1 at 2.9 eV, 5.3 at 4.2 eV, 5.2 at 4.9 eV and 6.0 at 5.9 eV.", "Light of 589 nm lies above the direct gap, so the index there is the real part of a complex one, which we haven't tested and which can change fast with the wavelength. The mean index rises by 0.0801 from 656 to 486 nm, for an Abbe number of 22.6, which doesn't count, since the crystal absorbs at or near those wavelengths.", "Sunlight (AM1.5G) offers 18.3 mA/cm² above the band gap of 1.85 eV, of which a film 500 nm thick on a mirror, with no reflection at its front, absorbs 15.4 by direct transitions. With only the radiative loss of a perfect absorber with that gap, a film's efficiency would be 21.8%.", "Spin–orbit coupling, which is left out, narrows the band gap by 0.07 eV, and may move the onsets by as much."]}, "run_times": {"this_property": ["HSE06 single point with band energies (4 atoms, 108 k-points, bands at 2 k-points): 8 s on 16 vCPUs (AMD EPYC).", "r²SCAN+rVV10 single point with independent-particle optics (4 atoms, 196 k-points, 55 bands, k·p interpolation between the k-points): 13 s on 4 vCPUs (AMD EPYC).", "r²SCAN+rVV10 single point with independent-particle optics (4 atoms, 196 k-points, 1 k-point for the optics, 18 empty bands): 10 s on 4 vCPUs (AMD EPYC).", "Together these used 3.7 vCPU-minutes."]}}